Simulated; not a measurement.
{"formula": "NaAlTeS", "space_group": "Cc", "property": "orbital make-up of the electronic states", "method": {"name": "r²SCAN+rVV10, with Löwdin's projections of the states", "program": "our DFT code", "known_error": "In our tests on 61 crystals, our DFT code and VASP agreed within 0.05 eV on a centre and 1 point on a share nine times in ten, but another choice of orbitals often changes a share by 10 to 60% of itself, and typically moves a centre by 0.1 eV, or by 0.3 for an early metal's d and 0.7 for a metal's p."}, "notes": ["Our DFT code projects the states on free atoms' orbitals, made orthogonal by Löwdin's method, and our own script averages over energy, so counts and shares are approximate.", "A shell's centre is the mean energy of the middle 80% of its filled states, over all its element's atoms, and its marks are the means around their 10% and 90% points. Its count includes its share of the bonds, so a formally empty shell has one too.", "Energies are from the valence-band top, and states are counted down to −17 eV. A shell may have gaps between its marks, so its centre is a mean and needn't be a level. Weight in a distant band can pull a mark far out, and the centre too.", "The shares of the highest filled and the lowest empty state are means over any states that are degenerate with them. Those within 0.3 eV can differ, since a flatter band nearby can outweigh that state.", "These states are calculated without spin–orbit coupling, which would split Te 5p.", "The remaining notes are on the crystal's structure and ground state.", "The gap in r²SCAN+rVV10 is typically 20 to 30% too narrow, by our tests."], "caution": "Some of these results are doubtful; see the notes after them.", "values": {"filled_shells": {"Al 3p": {"electrons_per_atom": 1.7, "centre_eV": null, "lower_mark_eV": null, "upper_mark_eV": -1.2}, "Te 5s": {"electrons_per_atom": 1.7, "centre_eV": -10.07, "lower_mark_eV": -10.5, "upper_mark_eV": -7.1}, "Te 5p": {"electrons_per_atom": 4.7, "centre_eV": -1.29, "lower_mark_eV": -3.6, "upper_mark_eV": -0.2}, "S 3p": {"electrons_per_atom": 4.9, "centre_eV": -2.4, "lower_mark_eV": -4.8, "upper_mark_eV": -0.9}}, "shares_within_0.3_eV_of_the_valence_band_top_percent": {"Te 5p": 81, "S 3p": 12, "Al 3p": 4, "Te 5s": 1, "the rest": 3}, "shares_within_0.3_eV_of_the_conduction_band_bottom_percent": {"Al 3p": 24, "Te 5p": 7, "S 3p": 5, "Te 5s": 4, "the rest": 59}, "shares_of_the_highest_filled_state_percent": {"Te 5p": 94, "S 3p": 3, "Al 3p": 1, "the rest": 2}, "shares_of_the_lowest_empty_state_percent": {"Te 5s": 18, "Te 5p": 3, "S 3p": 2, "the rest": 77}}, "structure": {"cell": {"a": 9.289, "b": 9.809, "c": 6.311, "beta": 131.45}, "sites": [["Na", "4a", 0, 0.1434, 0], ["Al", "4a", 0.0272, 0.3913, 0.4533], ["Te", "4a", 0.1652, 0.152, 0.6925], ["S", "4a", 0.1122, 0.4122, 0.1933]], "relaxed_in": "r²SCAN+rVV10", "starting_structure": "a calculated one from the Open Quantum Materials Database"}, "ground_state": {"method": "r²SCAN+rVV10", "program": "our DFT code", "energy_above_hull_meV_per_atom": 14, "magnetic_order": "none"}, "notes_on_the_results": {"notes": ["Part of Al 3p lies far down, among the s bands, which pull its lower mark down to −12.1 eV, and can pull its centre too, which comes out at −5.08 eV, so neither is given as a value.", "The rest of the states lies in shells that aren't named, such as most elements' outer s, or in no orbital, as between the atoms. At the conduction-band bottom it is so large that the named shells are a poor description. Most metals' empty p shells aren't projected on, so their neighbours' counts and shares take in part of that weight."]}, "run_times": {"this_property": ["Our DFT code, r²SCAN+rVV10 single point with density of states (8 atoms, 150 k-points, 1,200-point k-mesh for the density of states): 28 s on 16 vCPUs (AMD EPYC)."]}}